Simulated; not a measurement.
{"material": "amorphous SiO₂/largely crystalline HfO₂ with an oxide layer of 75% Be and 25% Ti", "family": "dipole layers between amorphous silica and largely crystalline hafnia", "design": {"dopant": "Ti", "codopant": "Be", "share": 75}, "added_cations_1e14_per_cm2": {"Be": 5.44, "Ti": 1.81}, "method": "Learned potentials made this structure. NEP89 quenched the two films, and PET-MAD relaxed them, and then, with every mass set to 25 u, melted the middle of the stack at 5000 K, held it at 3200 K for 4.5 ps, cooled it to 1400 K in 9 ps and then to 100 K, and relaxed it. r²SCAN at 500 eV (PAW, Γ point, dipole correction) then relaxed it for up to 12 steps, towards 0.12 eV/Å. Atoms tagged 0 stayed where the potentials put them, and those tagged 2 moved as one body. The undoped stacks' and crystalline oxides' values were calculated beforehand in the DFT code, with the same PAW files. A threshold shift is the vacuum step of a blank, which is the same stack with a layer of HfO₂, less this stack's.", "check_against_measurements": "This method missed its check: for six elements, differences between mean shifts were 0.32 V off, where 0.25 was allowed and predicting no change gives 0.44. That supports a large change's direction, and not its size. The other quantities are unchecked. No measured shift was compared for Be. Measured with Ti alone, in other stacks: about +0.25 V for 1 nm of its oxide (Maeng et al., Applied Physics Letters 96, 082905, 2010).", "limits": "There is no silicon channel, gate metal or fixed charge, and the layer was put at the interface by hand. The potentials have no explicit long-range electrostatics. PET-MAD's energies favour large dipoles more than r²SCAN's do, so it probably exaggerates differences between layers. The slab's free faces can set its gap. The melt's height is fixed by an assumed volume for each oxide, which the added thickness mostly repeats.", "note": "This is one small glass. Its step scatters from glass to glass by 0.6 to 1.2 V, depending on the layer, so only the mean of many is a prediction. A state's shares are as the DFT code divides it among the atoms, and another division would give other shares.", "zero_of_the_shifts": "The blank only adds HfO₂ to HfO₂, which should shift nothing, yet its vacuum step lies 0.26 ± 0.05 V from that of the stack with no layer, for an unknown cause. So the zero of these shifts is unsure by about that much, and those from the blank were mostly more negative than the measured ones.", "threshold_shift_of_all_cells_V": {"mean": 0.125, "standard_error": 0.074, "cells": 128, "mean_from_the_stack_with_no_layer": 0.389}, "r2SCAN": {"vacuum_step_hafnia_less_silica_eV": -1.881, "slab_gap_eV": 2.967, "highest_filled_state_shares": {"O": 0.94, "Si": 0.0, "Hf": 0.04, "Be": 0.02, "Ti": 0.0}, "lowest_empty_state_shares": {"O": 0.21, "Si": 0.0, "Hf": 0.06, "Be": 0.01, "Ti": 0.72}, "threshold_shift_V": 0.791, "largest_force_left_eV_per_angstrom": 0.39, "dopants": {"Be": {"effective_coordination_number": 3.21, "oxygen_bond_angstrom": 1.595, "share_of_its_oxygens_on_Si": 0.47, "share_of_its_oxygens_on_Hf": 0.65}, "Ti": {"effective_coordination_number": 3.76, "oxygen_bond_angstrom": 1.814, "share_of_its_oxygens_on_Si": 0.12, "share_of_its_oxygens_on_Hf": 0.88}}, "Si_O_Si_bridges": 42, "oxygens_on_one_Si": 11, "O_O_bonds": 0}, "structure_from_the_learned_potentials": {"cell_angstrom": [10.5, 10.5, 28.0], "elements": "O O O Si O O Si Si O O O O O O Si O O Si Si O O O Si O O Si Si Si Si O O O Si Si O O O O O O O O O Si O Si O O O O O O Si Si Si O Si O Si O Si O O Si O Si Si O O O O O O O Hf Hf O O O Hf O O O Hf O Hf Hf O O O O Hf O Hf O O Hf O Hf O Hf O O Hf O Hf O O O O O O Hf O O O O Hf Hf Hf O O O O O Hf O Hf O O O Hf Hf Hf O O Hf O Hf O O O O O Be Ti O O O Be O Be O O O O Be O Ti O Be Be", "tags": "010101000100110001111001111100000010100001110011001100111000000011110011212111122111122221111111211112222122122221112211222111121211211221221121111111111111111111", "positions_angstrom": [[1.491, 1.993, 8.847], [1.965, 4.356, 10.128], [9.067, 2.102, 5.341], [4.367, 9.15, 11.852], [9.126, 8.83, 7.499], [2.818, 5.915, 12.208], [10.117, 4.784, 8.223], [3.852, 3.66, 6.51], [1.049, 8.034, 7.566], [4.147, 8.455, 10.419], [8.272, 7.332, 5.499], [5.706, 0.946, 8.068], [7.483, 2.354, 9.453], [0.312, 10.158, 9.08], [5.2, 6.271, 7.125], [8.322, 10.027, 5.304], [3.523, 3.583, 8.07], [0.618, 1.03, 9.875], [2.295, 5.761, 10.771], [9.707, 1.124, 16.908], [0.582, 9.068, 11.916], [2.605, 4.09, 5.598], [10.39, 8.672, 8.502], [1.6, 0.908, 11.178], [5.621, 2.573, 12.905], [8.718, 3.038, 10.271], [7.225, 9.72, 11.584], [7.019, 3.481, 12.926], [1.323, 4.971, 5.972], [8.034, 4.657, 5.695], [4.728, 7.453, 6.119], [4.507, 6.543, 8.572], [7.152, 0.854, 8.819], [3.943, 8.838, 6.415], [2.269, 6.928, 9.697], [4.949, 4.838, 6.42], [9.612, 4.372, 9.735], [9.481, 3.463, 7.519], [6.614, 1.457, 5.622], [8.233, 0.871, 7.6], [0.058, 4.29, 5.233], [7.108, 10.271, 10.01], [1.852, 8.497, 16.483], [3.597, 7.752, 9.141], [1.112, 4.947, 7.601], [1.286, 8.006, 5.953], [9.812, 1.821, 10.395], [3.594, 2.448, 10.437], [4.82, 10.1, 5.988], [6.773, 6.34, 7.386], [8.009, 3.522, 11.641], [10.1, 7.749, 9.784], [9.26, 3.594, 5.902], [5.319, 1.043, 6.478], [2.63, 3.076, 9.298], [3.208, 8.558, 12.83], [3.087, 1.403, 11.568], [9.29, 6.03, 7.584], [9.034, 8.709, 5.874], [0.013, 8.662, 5.225], [8.076, 6.075, 6.502], [2.578, 8.879, 5.565], [1.52, 6.485, 5.476], [8.101, 0.973, 5.978], [5.931, 8.822, 12.059], [10.282, 6.894, 13.863], [9.939, 8.091, 11.394], [7.875, 4.467, 16.224], [3.565, 8.89, 7.994], [4.25, 2.17, 6.082], [4.147, 0.228, 11.622], [8.456, 8.704, 11.548], [7.035, 5.297, 22.069], [10.392, 3.609, 17.044], [4.323, 5.534, 22.168], [4.988, 9.085, 18.409], [4.19, 3.273, 18.12], [1.712, 3.456, 18.637], [6.573, 4.971, 13.343], [4.44, 1.631, 22.208], [8.347, 0.182, 22.21], [4.221, 9.929, 16.84], [6.832, 3.585, 18.628], [8.443, 7.278, 18.474], [4.991, 2.108, 15.801], [7.105, 7.224, 21.382], [1.541, 3.49, 20.599], [5.402, 7.247, 22.601], [0.121, 3.414, 22.188], [4.806, 10.252, 14.274], [4.34, 7.377, 17.821], [0.804, 1.859, 17.814], [2.947, 2.172, 13.038], [8.034, 10.333, 17.256], [8.414, 1.197, 19.885], [1.388, 7.411, 13.912], [9.698, 9.004, 22.004], [2.554, 5.202, 16.833], [4.237, 5.55, 18.347], [7.018, 8.689, 17.946], [6.397, 0.873, 14.415], [8.164, 7.982, 22.775], [8.45, 6.107, 20.237], [9.313, 5.034, 21.762], [5.83, 1.88, 20.775], [5.759, 2.128, 17.673], [2.854, 2.04, 21.126], [5.034, 5.321, 20.354], [0.579, 7.288, 18.871], [2.469, 4.946, 21.605], [3.118, 10.423, 22.368], [8.622, 8.938, 20.293], [6.525, 3.802, 20.62], [9.414, 8.174, 14.324], [3.582, 9.513, 19.982], [6.209, 0.407, 18.592], [10.396, 6.694, 22.248], [4.313, 8.861, 21.838], [8.997, 2.828, 15.749], [3.462, 9.074, 15.204], [4.77, 3.581, 22.683], [5.631, 10.442, 22.328], [8.158, 3.221, 21.667], [7.36, 1.654, 16.432], [7.34, 6.952, 15.359], [5.705, 5.894, 14.859], [5.289, 4.906, 16.58], [9.525, 1.726, 21.545], [4.029, 4.276, 14.327], [0.346, 0.276, 22.155], [2.509, 5.847, 19.29], [3.562, 3.575, 16.12], [6.967, 0.041, 20.702], [0.838, 5.299, 17.939], [6.832, 6.122, 18.263], [3.016, 7.274, 22.064], [1.827, 0.144, 20.635], [10.499, 2.112, 14.389], [1.433, 6.751, 20.856], [5.938, 8.695, 20.435], [0.493, 1.742, 20.011], [0.16, 4.995, 20.122], [0.975, 8.72, 20.971], [1.431, 10.452, 18.541], [8.05, 8.31, 14.946], [0.826, 8.806, 17.824], [9.521, 8.968, 17.471], [1.819, 10.156, 14.248], [9.827, 5.586, 14.682], [1.484, 8.914, 13.128], [7.507, 9.8, 15.394], [4.267, 3.118, 13.378], [7.308, 0.368, 12.695], [10.083, 6.672, 12.206], [2.106, 2.016, 16.099], [9.526, 6.179, 17.216], [6.964, 4.806, 17.476], [7.781, 2.65, 14.103], [1.59, 1.457, 14.372], [4.121, 7.151, 14.621], [2.877, 7.005, 13.402], [8.719, 5.797, 15.802]]}, "structure_after_r2SCAN": {"cell_angstrom": [10.5, 10.5, 28.0], "elements": "O O O Si O O Si Si O O O O O O Si O O Si Si O O O Si O O Si Si Si Si O O O Si Si O O O O O O O O O Si O Si O O O O O O Si Si Si O Si O Si O Si O O Si O Si Si O O O O O O O Hf Hf O O O Hf O O O Hf O Hf Hf O O O O Hf O Hf O O Hf O Hf O Hf O O Hf O Hf O O O O O O Hf O O O O Hf Hf Hf O O O O O Hf O Hf O O O Hf Hf Hf O O Hf O Hf O O O O O Be Ti O O O Be O Be O O O O Be O Ti O Be Be", "tags": "010101000100110001111001111100000010100001110011001100111000000011110011212111122111122221111111211112222122122221112211222111121211211221221121111111111111111111", "positions_angstrom": [[1.491, 1.993, 8.847], [1.925, 4.436, 10.158], [9.067, 2.102, 5.341], [4.699, 9.117, 11.703], [9.126, 8.83, 7.499], [3.114, 5.814, 12.125], [10.117, 4.784, 8.223], [3.852, 3.66, 6.51], [1.049, 8.034, 7.566], [4.43, 8.427, 10.304], [8.272, 7.332, 5.499], [5.706, 0.946, 8.068], [7.54, 2.309, 9.508], [0.321, 10.125, 9.12], [5.2, 6.271, 7.125], [8.322, 10.027, 5.304], [3.523, 3.583, 8.07], [0.711, 0.997, 9.877], [2.052, 5.864, 10.965], [10.409, 0.852, 16.664], [0.974, 8.92, 11.906], [2.605, 4.09, 5.598], [10.39, 8.672, 8.502], [1.789, 0.787, 11.104], [6.015, 2.37, 12.931], [8.836, 2.976, 10.246], [7.551, 9.611, 11.464], [7.361, 3.326, 12.958], [1.323, 4.971, 5.972], [8.034, 4.657, 5.695], [4.728, 7.453, 6.119], [4.507, 6.543, 8.572], [7.152, 0.854, 8.819], [3.943, 8.838, 6.415], [2.317, 7.022, 9.839], [4.949, 4.838, 6.42], [9.658, 4.345, 9.725], [9.481, 3.463, 7.519], [6.614, 1.457, 5.622], [8.233, 0.871, 7.6], [0.058, 4.29, 5.233], [7.296, 10.19, 9.928], [2.581, 8.272, 16.401], [3.616, 7.738, 9.162], [1.112, 4.947, 7.601], [1.286, 8.006, 5.953], [9.914, 1.767, 10.434], [3.632, 2.482, 10.373], [4.82, 10.1, 5.988], [6.773, 6.34, 7.386], [8.258, 3.478, 11.647], [10.231, 7.675, 9.745], [9.26, 3.594, 5.902], [5.319, 1.043, 6.478], [2.594, 3.172, 9.318], [3.621, 8.48, 12.749], [3.283, 1.318, 11.419], [9.29, 6.03, 7.584], [9.034, 8.709, 5.874], [0.013, 8.662, 5.225], [8.076, 6.075, 6.502], [2.578, 8.879, 5.565], [1.52, 6.485, 5.476], [8.101, 0.973, 5.978], [6.252, 8.754, 11.944], [10.934, 6.612, 13.668], [10.305, 8.021, 11.336], [8.594, 4.277, 16.079], [3.565, 8.89, 7.994], [4.25, 2.17, 6.082], [4.402, 0.187, 11.438], [8.805, 8.592, 11.505], [7.858, 5.056, 21.906], [10.992, 3.357, 16.989], [5.146, 5.293, 22.006], [5.772, 8.818, 18.231], [4.965, 3.066, 18.144], [2.46, 3.191, 18.436], [6.92, 4.807, 13.383], [5.263, 1.39, 22.045], [9.17, -0.058, 22.048], [5.004, 9.647, 16.662], [7.652, 3.351, 18.478], [9.252, 7.046, 18.301], [5.632, 1.856, 15.811], [7.928, 6.984, 21.219], [2.364, 3.249, 20.436], [6.225, 7.006, 22.438], [0.944, 3.174, 22.025], [5.279, 10.175, 14.097], [5.182, 7.098, 17.616], [1.399, 1.619, 17.724], [3.289, 1.988, 12.936], [8.746, 10.065, 17.006], [9.244, 0.971, 19.717], [1.907, 7.27, 13.873], [10.521, 8.764, 21.841], [3.235, 4.984, 16.718], [5.026, 5.294, 18.236], [7.807, 8.435, 17.772], [6.913, 0.708, 14.318], [8.987, 7.742, 22.612], [9.273, 5.866, 20.074], [10.136, 4.793, 21.599], [6.654, 1.64, 20.612], [6.491, 1.893, 17.619], [3.677, 1.8, 20.963], [5.857, 5.08, 20.191], [1.237, 7.02, 18.739], [3.292, 4.706, 21.442], [3.941, 10.182, 22.205], [9.446, 8.697, 20.13], [7.348, 3.562, 20.457], [9.883, 7.802, 13.856], [4.38, 9.248, 19.811], [6.969, 0.136, 18.457], [11.22, 6.453, 22.085], [5.136, 8.62, 21.675], [9.617, 2.591, 15.61], [4.054, 8.928, 15.048], [5.594, 3.341, 22.52], [6.454, 10.201, 22.165], [8.981, 2.98, 21.504], [8.041, 1.415, 16.34], [7.886, 6.828, 15.203], [6.217, 5.816, 14.869], [5.961, 4.633, 16.465], [10.348, 1.485, 21.382], [4.375, 3.949, 14.327], [1.169, 0.036, 21.992], [3.278, 5.637, 19.131], [4.161, 3.275, 16.12], [7.79, -0.2, 20.539], [1.555, 5.048, 17.801], [7.638, 5.885, 18.123], [3.84, 7.034, 21.901], [2.65, -0.096, 20.472], [11.016, 1.991, 14.209], [2.256, 6.511, 20.694], [6.761, 8.454, 20.272], [1.303, 1.51, 19.881], [0.967, 4.729, 19.964], [1.798, 8.48, 20.808], [2.154, 10.22, 18.404], [8.601, 8.085, 14.654], [1.545, 8.57, 17.731], [10.275, 8.745, 17.266], [2.277, 9.984, 14.21], [10.47, 5.289, 14.422], [1.966, 8.783, 13.077], [8.15, 9.575, 15.156], [4.611, 2.892, 13.289], [7.751, 0.253, 12.561], [10.962, 6.419, 11.848], [2.689, 1.76, 16.016], [10.296, 5.983, 16.961], [7.76, 4.571, 17.364], [8.228, 2.491, 14.059], [2.087, 1.279, 14.308], [4.643, 7.023, 14.461], [3.382, 6.844, 13.265], [9.484, 5.509, 15.649]]}, "run_times": ["melt and quench of 2 cells with the learned potential PET-MAD, 64 runs (162 atoms): 3,351 to 7,059 s each on 4 vCPUs (AMD EPYC).", "r²SCAN relaxation, 128 runs (162 atoms): 124 to 1,234 s each on 16 vCPUs (AMD EPYC, Intel Xeon).", "HSE06 single point, 4 runs (162 atoms): 381 to 1,154 s each on 16 vCPUs (AMD EPYC, Intel Xeon)."]}